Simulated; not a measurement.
{"formula": "BaSrPtAl", "space_group": "R3m", "property": "magnetic ground state among collinear orders", "method": {"name": "r²SCAN+rVV10", "program": "dft", "known_error": "On metals with no moment on V to Ni or in an f shell in our tests, it told rightly whether a magnet has a net moment or is an antiferromagnet in 4 of 7, gave moments to 7 of 18 that have no magnetic order, and made weak magnets' moments several times too large. Its competing phases and elements may have used any of our builds. Put on one zero, their energies agreed within 0.13 meV per atom in nine of ten, but about one magnetic run in fifty ended in another state."}, "notes": ["The moments are spins alone, and a site's is that within a sphere whose radius is about 0.4 of its atom's shortest bond.", "The values with spin–orbit coupling rest on a further run, with no atom moved and the spins started along c. All the others leave it out."], "caution": "Some of these results are doubtful; see the notes after them.", "structure": {"cell": {"a": 4.364, "c": 25.437}, "sites": [["Ba", "3a", 0, 0, 0], ["Sr", "3a", 0, 0, 0.1752], ["Pt", "3a", 0, 0, 0.7582], ["Al", "3a", 0, 0, 0.425]], "relaxed_in": "r²SCAN+rVV10", "starting_structure": "a calculated one from the Alexandria database"}, "values": {"magnetic_order": "ferromagnetic", "kind_of_order_is_decided_in_this_method": false, "net_moment_μB_per_formula_unit": 0.66, "magnetisation_T": 0.055, "site_moments_μB": {"Ba": 0.06, "Sr": 0.04, "Pt": 0.05}, "spin_polarisation_at_fermi_level_percent": -23, "with_spin_orbit": {"net_spin_moment_μB_per_formula_unit": 0.68}, "without_it_on_the_same_k_points": {"net_spin_moment_μB_per_formula_unit": 0.67}, "list_of_orders": [{"order": "parallel spins", "energy_meV_per_magnetic_atom": 0}, {"order": "no moments", "energy_meV_per_magnetic_atom": 21}]}, "ground_state": {"method": "r²SCAN+rVV10", "program": "dft", "energy_above_hull_meV_per_atom": 56}, "notes_on_the_results": {"notes": ["By their coarse meshes of k-points, the list's energies can be several meV off.", "The polarisation is averaged over about 0.1 eV, and is negative since it favours the minority spin.", "The magnetic order is undecided, since no order with opposed spins was tried. The values are for parallel spins. DFT often gives a metal weak moments that the real one lacks, so this one's may not be real.", "This is the lowest state found from two collinear starts. The list's distances and energies, per Pt, are from rougher runs with fewer k-points, on the structure relaxed from parallel spins. With the two compared states relaxed and with the full k-points, the best other state lies 17.3 meV per Pt higher. Most of the moment lies outside the spheres of the atoms that count as magnetic, so these energies aren't couplings between those atoms' spins."]}}